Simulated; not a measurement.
{"formula": "Ce2MgPd3Si4", "space_group": "P-4m2", "property": "vacancy", "of": {"defect": "Pd vacancy", "charge": 0}, "method": {"name": "r²SCAN supercell, relaxed in a fixed cell", "program": "dft", "known_error": "In 25 pure metals the vacancy's energy was 0.3 eV from the measured one on average and up to 1.1 eV off; no alloy or metallic compound was checked, and of magnetic compounds only two oxides, whose O vacancies were 0.3 and 0.9 eV too high."}, "notes": ["An element's sites are numbered in the order in which the structure lists them.", "The remaining notes are on the crystal's structure and ground state.", "r²SCAN leaves the 4f electron of trivalent Ce at the Fermi level, which can make an insulator a metal. A partly filled 4f shell has several states in r²SCAN, and a calculation can end in one that is up to 0.1 eV per atom above the lowest.", "r²SCAN can give a metal moments that are too large, or that the real one lacks, and can choose the wrong order."], "caution": "Some of these results are doubtful; see the notes after them.", "values": {"formation_energy_with_its_atom_put_in_its_element_eV": null, "element_as": null, "change_of_net_moment_muB": null}, "structure": {"cell": {"a": 4.209, "c": 10.423}, "sites": [["Ce", "2g", 0, 0.5, 0.2602], ["Mg", "1a", 0, 0, 0], ["Pd", "1b", 0.5, 0.5, 0], ["Pd", "2g", 0, 0.5, 0.6161], ["Si", "1c", 0.5, 0.5, 0.5], ["Si", "1d", 0, 0, 0.5], ["Si", "2g", 0, 0.5, 0.8505]], "relaxed_in": "r²SCAN", "starting_structure": "a calculated one from the Alexandria database"}, "ground_state": {"method": "r²SCAN", "program": "dft", "energy_above_hull_meV_per_atom": 43, "magnetic_order": "antiferromagnetic"}, "notes_on_the_results": {"notes": ["Those differ slightly, which adds to the error of any difference between the runs, and can by itself fail a check.", "Its energy isn't settled. The relaxation of its likeliest form didn't finish, and that may lie lower than the rest. The crystal itself has a lower form, into which the defect lets it relax. With the atom put back, the supercell of 80 atoms relaxes to 4 meV per atom under the crystal, or 0.34 eV in all. There Pd has moved furthest, by 0.00 Å, and to within 0.1 Å the space group is P-4m2. In a metal, so small a gain may come from the sampling of k-points. In a supercell of 80 atoms that repeats every 11.9 Å, the calculation gave 2.34 eV for the vacancy on Pd1, against fcc Pd (space group Fm-3m, ferromagnetic in r²SCAN, unlike the real metal; the moments lower that metal by about 10 meV per Pd atom). The cell's net moment changed by 0.09 μB. A lone vacancy's energy in this crystal may be very different, so nothing here counts as a value. A learned potential (PET-OMat) gave DFT its first guess."]}, "run_times": {"this_property": ["The learned potential PET-OMat, relaxations of a supercell with a vacancy (79 atoms, 2 defect positions): 46 s on 16 vCPUs (AMD EPYC).", "r²SCAN relaxation in a fixed cell, with its SCF unconverged (79 atoms, 16 k-points, spin-polarised): 39 min on 16 vCPUs (AMD EPYC).", "r²SCAN relaxation in a fixed cell, unfinished (79 atoms, 16 k-points, spin-polarised): 5.0 h on 32 vCPUs (Intel Xeon).", "r²SCAN relaxation in a fixed cell, 2 runs (16 k-points, spin-polarised, 4 steps): 4.8 min (79 atoms) and 5.2 min (80 atoms) on 16 vCPUs.", "r²SCAN single point, 2 runs (40 atoms, spin-polarised): 9.0 min (32 k-points) and 20 min (250 k-points) on 16 vCPUs (Intel Xeon).", "r²SCAN single point (79 atoms, 16 k-points, spin-polarised): 96 min on 32 vCPUs (AMD EPYC).", "r²SCAN single point, with its SCF unconverged (79 atoms, 16 k-points, spin-polarised): 18 min on 16 vCPUs (AMD EPYC).", "r²SCAN single point (79 atoms, 5×5×5 k-mesh, spin-polarised): 14 min on 16 vCPUs (AMD EPYC).", "Together these used 241 vCPU-hours.", "Its runs, timed or not, include those on the perfect crystal, but not any shared ones behind its element's energy."]}}